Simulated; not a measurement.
{"formula": "K2Zr3OF12", "space_group": "R-3m", "property": "orbital make-up of the electronic states", "method": {"name": "r²SCAN, with Löwdin's projections of the states", "program": "our DFT code", "known_error": "In our tests on 61 crystals, our DFT code and VASP agreed within 0.05 eV on a centre and 1 point on a share nine times in ten, but another choice of orbitals often changes a share by 10 to 60% of itself, and typically moves a centre by 0.1 eV, or by 0.3 for an early metal's d and 0.7 for a metal's p."}, "notes": ["Our DFT code projects the states on free atoms' orbitals, made orthogonal by Löwdin's method, and our own script averages over energy, so counts and shares are approximate.", "A shell's centre is the mean energy of the middle 80% of its filled states, over all its element's atoms, and its marks are the means around their 10% and 90% points. Its count includes its share of the bonds, so a formally empty shell has one too.", "What a shell has below the lowest energy that is counted, as in the 2s bands of N, O and F, is left out, so its count can be short.", "Energies are from the valence-band top, and states are counted down to −12 eV, or −17 for K 3p. A shell may have gaps between its marks, so its centre is a mean and needn't be a level. Weight in a distant band can pull a mark far out, and the centre too.", "The shares of the highest filled and the lowest empty state are means over any states that are degenerate with them. Those within 0.3 eV can differ, since a flatter band nearby can outweigh that state.", "The rest of the states lies in shells that aren't named, such as most elements' outer s, or in no orbital, as between the atoms. Most metals' empty p shells aren't projected on, so their neighbours' counts and shares take in part of that weight.", "The remaining notes are on the crystal's structure and ground state.", "The gap of a halide in r²SCAN is typically 25 to 35% too narrow, by our tests."], "values": {"filled_shells": {"K 3p": {"electrons_per_atom": 6.0, "centre_eV": -9.33, "lower_mark_eV": -9.4, "upper_mark_eV": -9.2}, "Zr 4d": {"electrons_per_atom": 1.5, "centre_eV": -3.07, "lower_mark_eV": -4.0, "upper_mark_eV": -1.1}, "O 2p": {"electrons_per_atom": 4.9, "centre_eV": -0.9, "lower_mark_eV": -3.3, "upper_mark_eV": 0.0}, "F 2p": {"electrons_per_atom": 5.6, "centre_eV": -1.96, "lower_mark_eV": -3.7, "upper_mark_eV": -0.7}}, "shares_within_0.3_eV_of_the_valence_band_top_percent": {"O 2p": 63, "F 2p": 31, "Zr 4d": 5, "the rest": 2}, "shares_within_0.3_eV_of_the_conduction_band_bottom_percent": {"Zr 4d": 88, "F 2p": 10, "the rest": 2}, "shares_of_the_highest_filled_state_percent": {"O 2p": 65, "F 2p": 29, "Zr 4d": 4, "the rest": 1}, "shares_of_the_lowest_empty_state_percent": {"Zr 4d": 92, "F 2p": 6, "the rest": 2}}, "structure": {"cell": {"a": 7.697, "c": 28.701}, "sites": [["K", "3a", 0, 0, 0], ["K", "3b", 0, 0, 0.5], ["K", "6c", 0, 0, 0.1371], ["Zr", "18h", 0.1513, 0.8487, 0.2707], ["O", "6c", 0, 0, 0.286], ["F", "18f", 0.349, 0, 0], ["F", "18h", 0.1118, 0.8882, 0.5914], ["F", "18h", 0.1442, 0.8558, 0.2016], ["F", "18h", 0.162, 0.838, 0.9228]], "relaxed_in": "r²SCAN", "starting_structure": "a measured one from the Crystallography Open Database"}, "ground_state": {"method": "r²SCAN", "program": "our DFT code", "energy_above_hull_meV_per_atom": 0, "magnetic_order": "none"}, "notes_on_the_results": {"notes": ["The highest energy at which K 3p holds most of the states is −9.21 eV, and the next band begins 4.85 eV above that."]}, "run_times": {"this_property": ["Our DFT code, r²SCAN single point with density of states (36 atoms, 4×4×4 k-mesh, 9×9×9 k-mesh for the density of states): 57 s on 16 vCPUs (AMD EPYC)."]}}